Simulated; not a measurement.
{"material": "amorphous Hf₄₈Al₂₈Si₂₄ oxide", "nominal_atomic_percent": {"Al": 9.79, "Hf": 16.78, "O": 65.03, "Si": 8.39}, "how_its_cells_were_made": "The learned potential PET-MAD-S 1.6 cooled 6 melts of about 102 atoms (starting temperature 4000 to 4500 K) at 88 to 99 K/ps, with its pressure corrected to DFT's, to 45% of their starting temperature, and then to 300 K in a few ps. VASP, in r²SCAN+rVV10 without spin, then relaxed each glass's atoms and volume at 0 K. Springs kept the hot anions from pairing. So fast a quench leaves more disorder than a real glass has, and the composition may really crystallise or unmix.", "cell": "Number 2 of 6. One cell's values scatter about the glass's.", "atoms_in_the_cell": {"Al": 10, "Hf": 17, "O": 67, "Si": 9}, "structure": {"method": "A learned potential's quench, last relaxed in r²SCAN+rVV10 by our DFT code.", "cubic_cell_side_angstrom": 10.752, "positions_angstrom": {"Al": [[1.55, 7.21, 2.28], [1.67, 0.88, 5.5], [0.63, 3.63, 6.73], [4.29, 9.62, 6.69], [2.33, 5.79, 5.26], [9.87, 8.97, 1.35], [7.11, 10.16, 6.96], [0.76, 8.91, 10.01], [9.25, 1.46, 5.9], [2.26, 8.78, 4.45]], "Hf": [[5.66, 8.72, 4.23], [4.21, 9.28, 1.58], [3.72, 4.71, 0.85], [7.78, 0.65, 1.95], [0.9, 6.74, 7.86], [7.68, 3.8, 6.64], [6.93, 6.42, 1.71], [10.11, 6.29, 4.72], [0.29, 1.41, 2.83], [4.09, 1.52, 3.05], [8.6, 8.23, 9.06], [9.2, 1.73, 8.81], [6.99, 6.92, 6.55], [7.38, 3.5, 3.38], [10.18, 9.45, 6.38], [5.88, 5.41, 9.21], [10.02, 4.46, 2.12]], "O": [[2.49, 6.52, 6.81], [0.03, 2.57, 9.64], [7.41, 9.95, 3.49], [1.69, 2.39, 6.36], [5.9, 5.15, 3.02], [1.27, 9.78, 5.52], [10.02, 0.47, 7.58], [6.45, 10.23, 0.71], [4.85, 3.69, 9.9], [9.61, 9.32, 10.43], [10.74, 8.72, 8.34], [8.56, 5.68, 6.19], [8.4, 8.49, 7.09], [4.12, 6.26, 9.08], [5.57, 0.33, 6.76], [0.83, 4.63, 8.28], [4.41, 2.54, 7.62], [8.54, 8.04, 2.11], [7.57, 7.59, 4.42], [9.69, 10.51, 2.19], [4.14, 8.37, 10.63], [1.65, 7.1, 4.23], [1.17, 1.28, 1.07], [3.63, 4.88, 4.59], [3.21, 0.36, 6.45], [8.99, 2.29, 2.42], [0.72, 4.96, 5.53], [10.66, 7.42, 6.29], [0.63, 8.18, 1.01], [6.35, 1.89, 2.63], [8.03, 1.16, 10.53], [3.84, 8.84, 5.16], [5.57, 7.88, 2.41], [0.0, 6.22, 2.67], [6.26, 4.07, 5.08], [10.25, 4.81, 10.69], [9.68, 6.45, 8.8], [2.81, 6.16, 1.72], [2.2, 1.01, 3.74], [7.29, 10.07, 8.81], [1.91, 7.57, 9.45], [10.62, 1.06, 4.87], [8.2, 6.68, 10.73], [6.84, 7.18, 8.61], [3.88, 3.2, 2.04], [9.88, 8.61, 4.32], [5.45, 1.1, 9.6], [7.97, 4.65, 1.64], [2.56, 8.79, 2.67], [9.73, 3.02, 6.98], [8.4, 10.64, 5.87], [6.22, 5.1, 7.27], [3.88, 8.81, 8.11], [9.05, 4.74, 3.87], [2.04, 4.24, 10.62], [7.95, 4.42, 9.24], [0.65, 3.33, 2.79], [5.43, 6.66, 5.16], [1.84, 10.23, 10.08], [5.58, 5.79, 0.48], [3.6, 0.43, 1.15], [4.87, 10.32, 3.25], [8.1, 2.52, 5.06], [2.96, 1.82, 9.77], [7.57, 2.09, 7.75], [6.06, 8.84, 6.31], [4.55, 2.04, 4.93]], "Si": [[8.95, 5.49, 9.9], [4.41, 2.28, 9.23], [2.34, 0.77, 0.11], [6.72, 0.25, 10.05], [5.19, 5.19, 4.52], [8.44, 8.7, 3.62], [3.56, 7.77, 9.26], [0.74, 3.99, 9.8], [4.42, 1.47, 6.41]]}}, "density": {"method": "The volume that VASP's r²SCAN+rVV10 gave after the learned potential's quench.", "known_error": "It was 4% from the measured density (root mean square) in 45 oxide glasses and dense films.", "g_per_cm3": 6.18}, "thermal_conductivity": {"method": "Calculated by the harmonic theory of Allen and Feldman, in r²SCAN+rVV10 without spin, by our plane-wave PAW DFT code. That relaxed the cell's atoms again at its volume, to 0.003 eV/Å, and found its force constants by perturbation theory, at 500 eV and Γ. They were interpolated to 4×4×4 wavevectors, with the long-ranged forces of the Born charges. A mode's diffusivity sums its couplings to the others by the heat flux, and we gave that sum's delta function a Gaussian's standard deviation of 1.3 meV, which is four spacings of the lower half of the modes. The modes have Bose–Einstein statistics, and the structure is frozen at every temperature. Anharmonicity, the long free paths of sound waves, any electrons' heat and a film's interfaces are left out.", "known_error": "It usually reads low, and it failed its check on films. For about 55 bulk oxide glasses at room temperature, it gave a median 0.8 of the measured value, and 0.65 to 1.1 for eight in ten. About a quarter of those were measured as diffusivities, which we multiplied by our own heat capacities. For 19 oxide and nitride films the median was 0.8 too, but that range was 0.5 to 1.6, and it predicted the changes between one laboratory's films no better than assuming none. In–Zn and In–Ga–Zn oxides read 0.45 to 0.75, and no oxide of Hf or Zr could be checked. Other temperatures are nearly unchecked, and the cold values can be much lower still, as Si₃N₄'s was at 100 K.", "at_300_k_w_per_m_k": 0.758, "along_x_y_and_z_at_300_k_w_per_m_k": [0.744, 0.745, 0.784], "by_temperature_w_per_m_k": {"100 K": 0.342, "150 K": 0.492, "200 K": 0.608, "250 K": 0.694, "300 K": 0.758, "400 K": 0.841, "500 K": 0.889, "600 K": 0.919}}, "dielectric_response": {"method": "Perturbation theory in r²SCAN+rVV10 by our DFT code, on a shifted 2×2×2 mesh, with the ions' part from the harmonic modes at Γ. One soft mode can dominate that part in a cell.", "known_error": "These weren't themselves checked against measurements. In 356 oxide cells both constants were a median 2% above those of a method in VASP, whose static constant erred by about 25% against measured oxides. That one was 1.6 to 1.8 times too high for five of nine films with much La or Zr, and only 0.4 to 0.6 of the four highest measured constants, those of Nb₂O₅, SrTa₂O₆, LaLuO₃ and a bismuth borate.", "electronic_dielectric_constant": 3.41, "static_dielectric_constant": 11.9, "mean_born_charges_e": {"Al": 2.9, "Hf": 4.71, "O": -2.1, "Si": 3.49}}, "run_times": ["r²SCAN+rVV10 relaxation, perturbation theory with a field and Allen–Feldman sums in our DFT code (103 atoms): 641 s on 16 vCPUs (AMD EPYC)."]}